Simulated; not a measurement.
{"formula": "CaGdCuTe3", "space_group": "Cmcm", "property": "magnetic ordering temperature, exchange couplings and magnons", "method": {"name": "r²SCAN+rVV10 fit to collinear orders' energies, with a classical Monte Carlo", "program": "The DFT code and UppASD 6.0.2", "known_error": "Our tests had too few crystals with such spins to give its error."}, "notes": ["These values belong to the calculated collinear order, which may well not be the real one, and another order would have others.", "The couplings are from the energies of collinear orders, with the relaxed crystal held. 12 runs were made, in cells of up to 24 atoms. The k-meshes have 32 to 81 points.", "The Curie–Weiss temperature is much rougher than an ordering temperature, and can have the wrong sign where couplings compete.", "With the same couplings, quantum spins S would have mean-field and Curie–Weiss temperatures (S + 1)/S times as large as these classical ones.", "The model leaves out the spins' dipolar energy, which matters where they order at a few kelvin.", "The values leave out spin–orbit coupling.", "The remaining notes are on the crystal's structure and ground state.", "Without spin–orbit coupling, a narrow gap in r²SCAN+rVV10 of a compound of Sb, Te, Hg or Tl can be too wide as well as too narrow.", "With spin–orbit coupling a gap in r²SCAN+rVV10 is usually too narrow, so it needn't be nearer the real one than the gap without.", "r²SCAN+rVV10 can choose the wrong magnetic order, or give one to a crystal that really has none."], "caution": "Some of these results are doubtful; see the notes after them.", "structure": {"cell": {"a": 4.248, "b": 14.132, "c": 11.354}, "sites": [["Ca", "4c", 0, 0.2409, 0.25], ["Gd", "4a", 0, 0, 0], ["Cu", "4c", 0, 0.526, 0.25], ["Te", "4c", 0, 0.9127, 0.25], ["Te", "8f", 0, 0.3548, 0.5731]], "relaxed_in": "r²SCAN+rVV10", "starting_structure": "a calculated one from the Alexandria database"}, "values": {"neel_temperature_K": null}, "ground_state": {"method": "r²SCAN+rVV10", "program": "dft", "energy_above_hull_meV_per_atom": 15, "magnetic_order": "antiferromagnetic", "kind_of_order_is_decided_in_this_method": false}, "notes_on_the_results": {"notes": ["The fit is too poor for any of the figures below to be given as a value. Such a misfit comes from couplings of more than two spins, from orbitals that are filled differently in different orders, or from longer couplings than could be fitted.", "They are fitted to E = −Σ J e·e over pairs of unit vectors, so a positive J favours parallel spins. There are 4 couplings, out to 7.4 Å, which take in those of longer bonds. The model lacks a coupling between spins two steps apart along a row of neighbours, at 8.5 Å, which no order in a merely doubled cell can show. The fit misses the energies by 0.08 meV per spin, where those energies span 0.59 meV per spin. The spins are Gd 7.0 μB, by the orders' net moments.", "The chief couplings in meV, each with the first atom's number of such neighbours and how their spins lie: Gd–Gd +0.18 (2 at 4.25 Å, parallel), −0.10 (2 at 5.68 Å, opposed), −0.05 (4 at 7.09 Å, opposed), −0.04 (4 at 7.38 Å, parallel).", "All of one atom's couplings add up to: Gd +0.58 meV. In such a sum each counts as positive where it favours this order. In the model, parallel spins lie 0.39 meV per spin above this order, with the structure held.", "Cooled in UppASD, the model ends in another collinear order, 0.17 meV per spin below this order. That gain is 37.0% of the cooled state's energy. In that state the Gd–Gd pairs at 7.38 Å that are parallel in this order have a mean cosine of −1.00.", "In a classical Monte Carlo (UppASD) the cooled state orders at 2.7 K, against 3.6 K in mean field. That state isn't the collinear order that was calculated. The Curie–Weiss temperature is −0.76 K for these classical spins.", "The remaining notes are on the crystal's structure and ground state.", "The magnetic order is undecided, since the lowest states are too close to rank with confidence.", "The gap depends on the order: in r²SCAN+rVV10 and on the same k-points, another state, with a net moment of 7.0 μB per formula unit, has a gap that is 0.22 eV narrower."]}, "run_times": {"this_property": ["r²SCAN+rVV10 single point, 12 runs (spin-polarised): from 6 s (12 atoms, 81 k-points) to 84 s (24 atoms, 32 k-points) on 16 vCPUs, summing to 6.6 min.", "UppASD, classical Heisenberg Monte Carlo temperature scan with the model's ground state (2 spins and 12 couplings per cell, supercells of some thousands of spins): 32 s on 16 vCPUs (AMD EPYC).", "Together these used 1.9 vCPU-hours."]}}